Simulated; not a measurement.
{"formula": "Fe2Ni5Cu", "space_group": "I4/mmm", "property": "relaxed structure and formation energy", "method": {"name": "r²SCAN", "program": "dft", "known_error": "On magnetic metals in our tests, it missed measured formation enthalpies by 0.08 eV per atom and volumes by 2% on average. Its competing phases and elements may have used any of our builds. Put on one zero, their energies agreed within 0.13 meV per atom in nine of ten, but about one magnetic run in fifty ended in another state."}, "notes": ["A learned potential took the relaxation's first steps, and DFT finished it. No distortion of lower symmetry was looked for, except any that an order of spins or orbitals brings, so the crystal may be unstable against one.", "The hull is built from a list of measured and predicted phases of these elements, in the same method. Most of those were relaxed by a learned potential and then loosely by DFT, which in a few left the potential's cell as it was.", "In our tests the cohesive energies of 22 transition metals missed by 0.4 eV per atom on average, and a compound carries its elements' errors in proportion.", "The states at the Fermi level are averaged over about 0.1 eV.", "A label such as Ni1 counts that element's sites, in the structure's order.", "The formation energy is relative to ferromagnetic bcc Fe, ferromagnetic fcc Ni and fcc Cu.", "Our list of phases has no other structure of this formula, so none was compared.", "r²SCAN puts the magnetic metals Cr, Fe and Co too low in energy beside many of their compounds, so one that has been made can seem unstable, most of all where that element is among its competing phases. In our tests, the formation energies of CoSb, Co₂P, Zr₂Co, HfCo₂, FeGe, FeSi and Cr₃Si lay about 0.1 to 0.2 eV per atom above measured ones, but those of Pt's alloys with Cr or Fe (CrPt₃, FePt, FePt₃ and Fe₃Pt) lay about as far below.", "r²SCAN can give a metal moments that are too large, or that the real one lacks, and can choose the wrong order."], "structure": {"cell": {"a": 5.037, "c": 6.921}, "sites": [["Fe", "4c", 0, 0.5, 0], ["Ni", "2a", 0, 0, 0], ["Ni", "8f", 0.25, 0.25, 0.25], ["Cu", "2b", 0, 0, 0.5]], "relaxed_in": "r²SCAN", "before_relaxation": {"source": "a calculated one from the Alexandria database", "space_group": "I4/mmm", "cell": {"a": 5.072, "c": 6.999}, "sites": [["Fe", "4c", 0, 0.5, 0], ["Ni", "2a", 0, 0, 0], ["Ni", "8f", 0.25, 0.25, 0.25], ["Cu", "2b", 0, 0, 0.5]]}}, "values": {"formation_energy_eV_per_atom": -0.075, "energy_above_hull_meV_per_atom": 35, "cohesive_energy_eV_per_atom": 4.64, "band_gap_eV": 0.0, "states_at_fermi_level_per_eV_per_atom": 0.46, "unenhanced_sommerfeld_coefficient_mJ_per_K2_per_mol_of_atoms": 1.09, "density_g_per_cm3": 8.86, "volume_Å3_per_atom": 10.98, "magnetic_order": "ferromagnetic", "kind_of_order_is_decided_in_this_method": true, "net_moment_μB_per_formula_unit": 9.69, "dimensions_of_bonding": 3, "is_polar": false, "nearest_neighbours_Å": {"Fe–Ni": 2.48, "Ni–Cu": 2.48, "Ni–Ni": 2.48}, "neighbours": {"Fe": "10 Ni (8 at 2.48 and 2 at 2.52 Å) and 2 Cu at 2.52 Å [cuboctahedron]", "Ni1": "8 Ni at 2.48 Å and 4 Fe at 2.52 Å [cuboctahedron]", "Ni2": "4 Fe at 2.48 Å, 6 Ni (2 at 2.48 and 4 at 2.52 Å) and 2 Cu at 2.48 Å [cuboctahedron]", "Cu": "8 Ni at 2.48 Å and 4 Fe at 2.52 Å [cuboctahedron]"}, "shortest_distances_of_other_pairs_Å": {"Fe–Fe": 3.46}, "lowest_mixture_of_other_formulas": [{"formula": "FeNi3", "space_group": "Pm-3m", "share_of_atoms": 0.75, "formation_energy_eV_per_atom": -0.13, "structure_is_from": "the Materials Project"}, {"formula": "FeNi", "space_group": "P4/mmm", "share_of_atoms": 0.125, "formation_energy_eV_per_atom": -0.105, "structure_is_from": "the Materials Project"}, {"formula": "Cu", "share_of_atoms": 0.125}], "energy_above_that_mixture_meV_per_atom": 35}, "run_times": {"relaxation_and_ground_state": ["The learned potential PET-OMat, first guess at the structure, which DFT may not use (8 atoms): 9 s on 4 vCPUs (AMD EPYC).", "r²SCAN single point, 10 runs: from 7 s (8 atoms, 7×7×7 k-mesh, light settings) to 25 s (8 atoms, 10×10×10 k-mesh, spin-polarised) on 4 vCPUs (AMD EPYC), summing to 2.4 min.", "r²SCAN single point, 4 runs (spin-polarised): from 11 s (16 atoms, 192 k-points, light settings) to 25 s (32 atoms, 128 k-points, light settings) on 16 vCPUs (AMD EPYC), summing to 70 s.", "r²SCAN relaxation, 3 runs (spin-polarised): from 13 s (8 atoms, 432 k-points, 6 steps) to 51 s (16 atoms, 490 k-points, 7 steps) on 16 vCPUs (AMD EPYC), summing to 79 s.", "r²SCAN single point with band energies (8 atoms, 10×10×10 k-mesh, bands at 215 k-points, spin-polarised): 18 s on 16 vCPUs (AMD EPYC).", "Together these used 55 vCPU-minutes."]}}